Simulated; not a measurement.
{"formula": "CsLiF2", "space_group": "C2/c", "property": "Seebeck coefficient against doping and temperature", "of": {"carriers": "electrons"}, "method": {"name": "Boltzmann equation at a constant relaxation time, on r²SCAN's bands with spin–orbit coupling", "program": "The DFT code and BoltzTraP2 26.3.1", "known_error": "In our only tests with gaps over 1 eV in r²SCAN, on three oxides and TiCoSb, whose gaps reach 2.2 eV, it fell short of all 14 measured coefficients, typically by a third. Our checks add no k-points between the lines that a note describes, so a value can occasionally be off by several times what they show, above all where many bands cross near an edge, as in a supercell."}, "notes": ["Each mass is that of one parabolic band with as many electrons and the same conductivity or Seebeck coefficient.", "The values without an axis are for grains of all orientations side by side. In so low a symmetry the axes are the conductivity's principal ones, which are found anew at each doping and temperature.", "While one sign of carrier conducts, the coefficient depends on how the relaxation time changes with energy, and not on its length. The second set of values has scattering in proportion to the density of states, which in doped crystals missed measurements by more, nearly always falling short, and sometimes had the wrong sign.", "The highest power factor is sought among the dopings of 10¹⁷ to 10²¹ per cm³ that give the coefficient the carriers' own sign, and leave the Fermi level within 0.5 eV of the gap.", "Doping only moves the Fermi level in the static crystal's bands, which is crude at 10²¹ per cm³. Phonon drag and polarons are left out, and whether the crystal can be so doped or so heated isn't calculated.", "The remaining notes are on the crystal's structure and ground state.", "The gap of a halide in r²SCAN is typically 25 to 35% too narrow, by our tests."], "caution": "Some of these results are doubtful; see the notes after them.", "structure": {"cell": {"a": 5.999, "b": 11.65, "c": 8.116, "beta": 93.58}, "sites": [["Cs", "8f", 0.239, 0.0919, 0.4305], ["Li", "8f", 0.2466, 0.2005, 0.8613], ["F", "4e", 0, 0.3219, 0.25], ["F", "4e", 0, 0.8637, 0.25], ["F", "8f", 0.2264, 0.356, 0.9231]], "relaxed_in": "r²SCAN", "starting_structure": "a measured one from the Crystallography Open Database"}, "values": {"net_doping_per_cm3": [1e+18, 1e+19, 1e+20, 1e+21], "seebeck_coefficient_microvolt_per_K": {"300 K": [-405, -215, -69, null], "600 K": [-496, -300, -126, null], "900 K": [-550, -354, -170, null]}, "seebeck_coefficient_with_scattering_by_density_of_states_microvolt_per_K": {"300 K": [-360, -173, -43, null], "600 K": [-447, -253, -87, null], "900 K": [-497, -301, -120, null]}, "seebeck_coefficient_by_axis_microvolt_per_K": {"best conducting": {"300 K": [-406, -215, -70, null], "600 K": [-497, -302, -128, null], "900 K": [-551, -354, -170, null]}, "second": {"300 K": [-405, -214, -70, null], "600 K": [-496, -300, -126, null], "900 K": [-552, -355, -172, null]}, "third": {"300 K": [-405, -214, -69, null], "600 K": [-495, -299, -124, null], "900 K": [-549, -352, -168, null]}}, "conductivity_over_relaxation_time_1e18_per_ohm_m_s": {"300 K": [0.055, 0.54, 5.2, null], "600 K": [0.053, 0.52, 5.0, null], "900 K": [0.05, 0.5, 4.8, null]}, "conductivity_over_relaxation_time_by_axis_1e18_per_ohm_m_s": {"best conducting": {"300 K": [0.058, 0.58, 5.5, null], "600 K": [0.057, 0.56, 5.5, null], "900 K": [0.054, 0.54, 5.2, null]}, "second": {"300 K": [0.053, 0.53, 5.0, null], "600 K": [0.051, 0.51, 4.9, null], "900 K": [0.049, 0.49, 4.7, null]}, "third": {"300 K": [0.052, 0.52, 4.9, null], "600 K": [0.05, 0.5, 4.8, null], "900 K": [0.048, 0.47, 4.5, null]}}, "fermi_level_above_the_conduction_band_bottom_eV": {"300 K": [-0.06, 0.01, 0.15, null], "600 K": [-0.17, -0.04, 0.13, null], "900 K": [-0.3, -0.12, 0.1, null]}, "conductivity_mass_in_electron_masses": {"300 K": [0.52, 0.52, 0.55, null], "600 K": [0.53, 0.54, 0.56, null], "900 K": [0.56, 0.56, 0.59, null]}, "seebeck_mass_in_electron_masses": {"300 K": [0.5, 0.51, 0.51, null], "600 K": [0.51, 0.51, 0.52, null], "900 K": [0.52, 0.52, 0.53, null]}, "highest_power_factor_over_relaxation_time_1e10_W_per_m_K2_s": {"300 K": 2.9, "600 K": 8.0, "900 K": 14}, "doping_at_that_power_factor_per_cm3": {"300 K": 3e+19, "600 K": 9e+19, "900 K": 2e+20}, "seebeck_coefficient_at_that_power_factor_microvolt_per_K": {"300 K": -136, "600 K": -136, "900 K": -139}, "gap_of_these_bands_eV": 7.39}, "ground_state": {"method": "r²SCAN", "program": "dft", "energy_above_hull_meV_per_atom": 0, "magnetic_order": "none"}, "notes_on_the_results": {"notes": ["The bands have a gap of 7.39 eV, against a gap of 7.40 eV without spin–orbit coupling.", "Within 0.3 eV of their bottom, the conduction bands have minima at Γ (one valley).", "The sums count the calculated bands' states within 1.2 eV of the band edges, with BoltzTraP2's limit on the Fermi function's argument (fd._FD_XMAX) set to 60. For the second set, our script finds the mean squared velocity at each energy in bins of 0.005 meV, on up to eight randomly shifted k-meshes.", "BoltzTraP2 interpolated the bands from 630 k-points that symmetry leaves distinct, and misses further points near the edges by about 1 meV. The crystal's lattice planes lie up to 8.1 Å apart, so each k-point near a band edge was put on a line of 16 across the zone, at right angles to those planes. As a check, the sums were repeated with lines of half as many, and with a Fourier series that is smoother from one line to the next, each time with other random shifts. That changes the given tables of Seebeck coefficients and conductivities by 4% or less, with a coefficient's size taken as at least 86 μV/K and at most 500.", "A null Seebeck coefficient at one doping is where the Fermi level would lie over 0.5 eV beyond the gap, which wasn't calculated."]}, "run_times": {"this_property": ["r²SCAN+SOC single point with band energies, 3 runs (16 atoms, 45 k-points): from 17 s (bands at 53 k-points) to 34 s (bands at 94 k-points) on 16 vCPUs (AMD EPYC), summing to 71 s.", "r²SCAN+SOC single point with band energies, 2 runs (16 atoms, 45 k-points, bands at 240 k-points): 72 s to 2.1 min each on 16 vCPUs (Intel Xeon).", "BoltzTraP2, band interpolation and Boltzmann transport, 3 runs (16 atoms, 25 bands): from 37 s to 45 s (both of those: 630 irreducible k-points) on 4 vCPUs (AMD EPYC), summing to 2.0 min.", "BoltzTraP2, band interpolation and search for valleys (16 atoms, 25 bands, 156 irreducible k-points): 3 s on 4 vCPUs (AMD EPYC).", "Together these used 80 vCPU-minutes."]}}